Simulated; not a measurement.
{"formula": "Sr8Ca2La", "space_group": "C2/m", "property": "magnetic moments under pressure", "method": {"name": "r²SCAN, from cells of slightly less and more volume with the shape and atoms relaxed, at 0 K", "program": "dft", "known_error": "In our tests of r²SCAN on three strongly magnetic metals, the net moment's fall with pressure was within 12% of the measured one in two of them, but three times too small in YFe₂, and in 29 crystals whose d ln m/d ln V was 1 or more, another meta-GGA found no magnetic order in half, and typically differed by a factor of two in the rest."}, "notes": ["The remaining notes are on the crystal's structure and ground state.", "r²SCAN can give a metal moments that are too large, or that the real one lacks, and can choose the wrong order."], "caution": "The crystal's structure or ground state is in some doubt; see the notes after the results.", "structure": {"cell": {"a": 21.525, "b": 5.885, "c": 9.449, "beta": 105.33}, "sites": [["Sr", "4i", 0.0932, 0, 0.4488], ["Sr", "4i", 0.1793, 0, 0.9095], ["Sr", "4i", 0.3642, 0, 0.8161], ["Sr", "4i", 0.4547, 0, 0.2639], ["Ca", "4i", 0.2719, 0, 0.3677], ["La", "2a", 0, 0, 0]], "relaxed_in": "r²SCAN", "starting_structure": "a calculated one from the Alexandria database"}, "values": {"log_moment_slope_with_log_volume": 0.37, "hydrostatic_bulk_modulus_GPa": 13.6}, "ground_state": {"method": "r²SCAN", "program": "dft", "energy_above_hull_meV_per_atom": 55, "magnetic_order": "antiferromagnetic"}, "notes_on_the_results": {"notes": ["With 2% less and more volume (steps of 0.02 in ln V), and the shape and atoms relaxed, in the same magnetic order, the pressure changes by +0.28 and −0.26 GPa, which is a bulk modulus of 13.6 GPa. Each 1% of volume changes a by 0.34%, b by 0.34% and c by 0.32%, and the angles too.", "The integral of the spin density's size, which is 0.60 μB per atom, changes by −0.80% when squeezed and by +0.66% when stretched, so d ln m/d ln V is 0.37.", "The remaining notes are on the crystal's structure and ground state.", "In its magnetic order, a distortion strains the crystal by up to 0.4% and shifts atoms by up to 0.01 Å, which is averaged out in the structure that is given."]}, "run_times": {"this_property": ["r²SCAN relaxation in a fixed cell, 11 runs (22 atoms, 100 k-points, spin-polarised): from 3.1 min (1 step) to 15 min (3 steps) on 16 vCPUs, summing to 87 min."]}}